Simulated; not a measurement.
{"formula": "CuZnPtO4", "space_group": "Imma", "property": "lattice thermal conductivity", "of": {"temperature_K": 300}, "method": {"name": "the phonons' Boltzmann equation with three-phonon, four-phonon and isotope scattering but none by spins, and wave-like tunnelling between branches, on forces from r²SCAN", "program": "The DFT code, phono3py 4.13 and FourPhonon 1.3, with our own scripts for the force constants", "known_error": "In our test of r²SCAN near 300 K on 44 crystals that are bonded in three dimensions, it lay typically 13% above single crystals' measured values and 50% above polycrystals', and one in ten was off by a factor of 2. None of those was a metal or a magnet, or held hydrogen."}, "notes": ["The conductivity is a mean over directions, for the perfect lattice as it is at 0 K, whether or not that survives to this temperature.", "The force constants were fitted to the forces in 50 randomly displaced supercells, with Born charges found by perturbation theory with PBEsol+U, on the crystal as relaxed in that, with a U of 7 eV on Cu.", "The strongest bonds set the cubic forces' share, which says little of a loosely held atom.", "The carriers' medians are weighted by the heat that each mode carries, and that of the free path needn't be the product of the other two. These medians follow whichever modes still carry the heat, so more scattering can raise them.", "Branches are counted from the lowest at each wavevector.", "The phonons' mesh has 630 wavevectors, and a listed mode's share of the heat is that of all its equivalent wavevectors together. The modes nearest Γ also stand for the longer waves that the mesh misses, so their shares, and those of the lowest frequencies, depend on the mesh.", "Tunnelling between branches is in the conductivity, and is left out of the shares of the heat and of the medians.", "The grains' walls are taken to scatter every phonon. The values by axis within one grain include tunnelling.", "The crystal is taken as perfectly ordered, and any mixing of its elements on one kind of site, as in a solid solution, would usually lower the conductivity, and greatly if their masses differ widely.", "The heat capacity and the diffusivity too are the vibrations' alone.", "Wavevectors q are in the reciprocal axes of the conventional cell.", "The values leave out spin–orbit coupling.", "The remaining notes are on the crystal's structure and ground state.", "r²SCAN binds monovalent Cu in oxides too weakly against divalent Cu and the metal, by about 0.1 eV for each Cu atom in our test against measurement. So it makes Cu₂O unstable against CuO and Cu, though the real one is stable.", "r²SCAN can choose the wrong magnetic order, or give one to a crystal that really has none."], "caution": "The crystal's structure or ground state is in some doubt; see the notes after the results.", "structure": {"cell": {"a": 5.692, "b": 6.057, "c": 9.016}, "sites": [["Cu", "4c", 0.25, 0.25, 0.25], ["Zn", "4e", 0, 0.25, 0.6607], ["Pt", "4a", 0, 0, 0], ["O", "8h", 0, 0.0294, 0.2235], ["O", "8i", 0.2333, 0.25, 0.9818]], "relaxed_in": "r²SCAN", "starting_structure": "a calculated one from the Alexandria database"}, "values": {"conductivity_W_per_m_K": 30, "conductivity_by_axis_W_per_m_K": {"a": 25, "b": 41, "c": 23}, "isotopically_pure_conductivity_W_per_m_K": 30, "conductivity_in_100_nm_grains_W_per_m_K": 12, "conductivity_by_axis_within_one_100_nm_grain_W_per_m_K": {"a": 10, "b": 19, "c": 7.7}, "frequency_below_which_heat_is_carried_in_100_nm_grains_cm-1": {"50%": 88, "90%": 231}, "percent_of_heat_by_the_lowest_three_branches_in_100_nm_grains": 64, "lattice_thermal_diffusivity_mm2_per_s": 10, "isochoric_heat_capacity_MJ_per_m3_K": 2.84, "heat_carriers": {"median_free_path_nm": 170, "median_speed_km_per_s": 2.7, "median_lifetime_ps": 53, "percent_of_heat_capacity_that_carries_half_the_heat": 1.0}, "frequency_below_which_heat_is_carried_cm-1": {"50%": 59, "90%": 137}, "percent_of_heat_by_frequency_cm-1": {"0 to 25": 12, "25 to 50": 28, "50 to 75": 25, "75 to 100": 16, "100 to 125": 8, "125 to 150": 3, "150 to 175": 1, "175 to 200": 1, "200 to 225": 1, "over 225": 5}, "percent_of_heat_by_branch": {"1": 23, "2": 38, "3": 21, "4": 4, "5": 2, "6": 2, "7 to 42": 9}, "modes_that_carry_the_most_heat": [{"branch": 2, "at": "q = (1/9, 1/7, 1/5)", "equivalent_wavevectors": 8, "frequency_cm-1": 38, "speed_km_per_s": 3.1, "lifetime_ps": 200, "percent_of_heat": 3.0}, {"branch": 2, "at": "q = (0, 1/7, 0)", "equivalent_wavevectors": 2, "frequency_cm-1": 21, "speed_km_per_s": 2.7, "lifetime_ps": 580, "percent_of_heat": 2.6}, {"branch": 2, "at": "q = (1/9, 1/7, 0)", "equivalent_wavevectors": 4, "frequency_cm-1": 32, "speed_km_per_s": 3.3, "lifetime_ps": 240, "percent_of_heat": 2.4}, {"branch": 3, "at": "q = (1/9, 0, 0)", "equivalent_wavevectors": 2, "frequency_cm-1": 35, "speed_km_per_s": 5.3, "lifetime_ps": 180, "percent_of_heat": 2.3}, {"branch": 3, "at": "q = (1/9, 0, 1/5)", "equivalent_wavevectors": 4, "frequency_cm-1": 51, "speed_km_per_s": 5.0, "lifetime_ps": 93, "percent_of_heat": 2.1}, {"branch": 2, "at": "q = (0, 0, 1/5)", "equivalent_wavevectors": 2, "frequency_cm-1": 20, "speed_km_per_s": 2.6, "lifetime_ps": 540, "percent_of_heat": 2.1}, {"branch": 3, "at": "q = (1/9, 1/7, 1/5)", "equivalent_wavevectors": 8, "frequency_cm-1": 66, "speed_km_per_s": 5.1, "lifetime_ps": 47, "percent_of_heat": 2.0}, {"branch": 3, "at": "q = (0, 1/7, 0)", "equivalent_wavevectors": 2, "frequency_cm-1": 49, "speed_km_per_s": 6.1, "lifetime_ps": 90, "percent_of_heat": 2.0}], "heat_capacity_weighted_anharmonic_linewidth_percent_of_frequency": 0.87, "cubic_forces_at_classical_thermal_displacements_percent_of_harmonic": 15, "four_phonon_percent_of_heat_carrying_phonons_scattering": 5, "tunnelling_percent_of_conductivity": 1}, "ground_state": {"method": "r²SCAN", "program": "dft", "energy_above_hull_meV_per_atom": 2, "magnetic_order": "antiferromagnetic"}, "notes_on_the_results": {"notes": ["The forces are those of the antiferromagnetic state that was calculated, at 0 K. Its spins then have less symmetry than the crystal, so the fit averages the force constants over their domains, and misses the harmonic forces by 1.3%. Heat that the spins carry is left out, and so is their scattering of phonons. That scattering would lower the lattice's part, above all where the spins are disordered. In our test at 300 K, MnF₂, MnO and MnTe, and NiO and Fe₂O₃ with a U, came out at 0.7 to 1.4 times their measured conductivities, but Cr₂O₃ at 3.4 times.", "The conductivity would be 6% higher without four-phonon scattering, and 1% lower in the relaxation-time approximation.", "Our own correction for the longest sound waves, which phono3py's mesh samples poorly, gives 13% of the conductivity.", "By the fitted force constants, the lowest optical mode at Γ is 110 cm⁻¹, with 82% of its kinetic energy on Cu and 10% on Pt; and the lowest mode of the waves that double the cell, at q = (1/2, 0, 1/2), is 61 cm⁻¹, with 59% of its kinetic energy on Pt, 15% on O, 13% on Zn and 13% on Cu. A mode can be low because its atoms are heavy, so these shares needn't show which atom is held most loosely.", "A separate calculation of its harmonic spectrum, by frozen waves, found no imaginary mode at its own wavevectors.", "The remaining notes are on the crystal's structure and ground state.", "Without a U, the gap in r²SCAN of a compound with moments on an open d shell can be several times too narrow."]}, "run_times": {"this_property": ["Drawing of randomly displaced supercells: 2 s on 4 vCPUs (AMD EPYC).", "r²SCAN single point, 54 runs (spin-polarised): from 30 s (84 atoms, 2×2×2 k-mesh) to 2.4 min (140 atoms, 12 k-points) on 16 vCPUs, summing to 59 min.", "PBEsol+U single point, 2 runs (28 atoms, 30 k-points, spin-polarised): 27 to 38 s each on 4 vCPUs (AMD EPYC).", "PBEsol+U single point (28 atoms, 147 k-points, spin-polarised): 26 s on 16 vCPUs (AMD EPYC).", "PBEsol+U search for the lowest filling of the orbitals (28 atoms, 8 k-points, spin-polarised, light settings): 48 s on 4 vCPUs (AMD EPYC).", "PBEsol+U relaxation (28 atoms, 30 k-points, spin-polarised, 6 steps): 19 s on 16 vCPUs (AMD EPYC).", "PBEsol+U single point with band energies, 2 runs (28 atoms, 147 k-points, spin-polarised): 23 s (bands at 5 k-points) and 52 s (bands at 79 k-points) on 16 vCPUs (AMD EPYC).", "PBEsol+U DFPT permittivity and Born charges with their ground state (28 atoms, 75 k-points, further k-points of its own for the field's response, spin-polarised): 1.7 min on 16 vCPUs (AMD EPYC).", "phono3py and FourPhonon, phonon Boltzmann transport with three-phonon scattering and randomly sampled four-phonon processes, after a fit of force constants to given forces (14 atoms, 630 three-phonon q-points): 9.3 min on 16 vCPUs (AMD EPYC).", "Together these used 19 vCPU-hours."]}}